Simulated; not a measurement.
{"formula": "Sr2LaInTe4", "space_group": "P2/m", "property": "spin–orbit splittings at the band edges", "method": {"name": "r²SCAN with spin–orbit coupling", "program": "dft", "known_error": "In our tests on 11 semiconductors with no atom heavier than tellurium, r²SCAN's split-off energies were typically 5% under the measured ones (in Carrier and Wei, arXiv:cond-mat/0403409), while its gaps are usually too narrow, and its spin splittings have had only one test against measurement (Sakano et al., arXiv:1205.3005)."}, "notes": ["The bands, and so the gap, were made self-consistent with spin–orbit coupling, with no atom moved.", "The crystal has an inversion, which with time reversal keeps every level twofold, so no band's spins are split.", "Coordinates of k are in the reciprocal axes of the conventional cell."], "caution": "The crystal's structure or ground state is in some doubt; see the notes after the results.", "structure": {"cell": {"a": 7.955, "b": 4.69, "c": 8.268, "beta": 108.88}, "sites": [["Sr", "1a", 0, 0, 0], ["Sr", "1f", 0, 0.5, 0.5], ["La", "1e", 0.5, 0.5, 0], ["In", "1g", 0.5, 0, 0.5], ["Te", "2m", 0.2581, 0, 0.758], ["Te", "2n", 0.2532, 0.5, 0.24]], "relaxed_in": "r²SCAN+rVV10", "starting_structure": "a calculated one from the Alexandria database"}, "values": {"r²SCAN_gap_without_the_coupling_eV": 0.19, "r²SCAN_gap_with_the_coupling_eV": 0.16, "valence_top_at": "zone-boundary point k = (0, 0, 0.5)", "conduction_bottom_at": "Γ", "valence_spin_splitting_meV": 0, "valence_spin_splitting_coefficient_α_eV_Å": 0, "conduction_spin_splitting_meV": 0, "conduction_spin_splitting_coefficient_α_eV_Å": 0}, "ground_state": {"method": "r²SCAN+rVV10", "program": "dft", "energy_above_hull_meV_per_atom": 94, "magnetic_order": "none"}, "notes_on_the_results": {"notes": ["Without the coupling, neither edge is a threefold level that lies clear of the other bands, so no split-off energy is given.", "The remaining notes are on the crystal's structure and ground state.", "In r²SCAN+rVV10, a gap as narrow as this crystal's is often half the real one, or less."]}, "run_times": {"this_property": ["r²SCAN single point, 2 runs (8 atoms): 7 s (32 k-points) and 15 s (140 k-points) on 4 vCPUs (AMD EPYC).", "r²SCAN single point with band energies (8 atoms, 80 k-points, bands at 137 k-points): 11 s on 16 vCPUs (AMD EPYC).", "r²SCAN single point with band energies (8 atoms, 80 k-points, bands at 36 k-points): 18 s on 4 vCPUs (AMD EPYC).", "r²SCAN+SOC single point with band energies (8 atoms, 54 k-points, with a search for the band edges over many further k-points): 16 s on 16 vCPUs (AMD EPYC).", "Together these used 9.9 vCPU-minutes."]}}